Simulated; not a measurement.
{"formula": "CsCuInBr6", "space_group": "P1", "property": "refractive index and optical absorption", "method": {"name": "r²SCAN+rVV10 by independent particles, moved to HSE06's gap, without excitons, local fields, phonons or spin–orbit coupling", "program": "dft", "known_error": "We have no test on magnets, and in our tests on 54 other crystals with direct gaps over 1.2 eV, it missed the refractive index measured below the gap by 3% on average."}, "notes": ["Spin–orbit coupling, which is left out, may change the gap and this spectrum.", "The onsets share the error of HSE06's gap. In our tests on 44 magnetic insulators of 3d metals, HSE06 missed the measured gap, mostly an edge of absorption, by 0.7 eV on average, and was usually too wide.", "The remaining notes are on the crystal's structure and ground state.", "Without a U, the gap in r²SCAN+rVV10 of a compound with moments on an open d shell can be several times too narrow.", "r²SCAN+rVV10 can choose the wrong magnetic order, or give one to a crystal that really has none."], "caution": "Some of these results are doubtful; see the notes after them.", "structure": {"cell": {"a": 6.59, "b": 6.556, "c": 6.962, "alpha": 93.75, "beta": 101.86, "gamma": 103.61}, "sites": [["Cs", "1a", 0, 0, 0], ["Cu", "1a", 0.1261, 0.7155, 0.5671], ["In", "1a", 0.5346, 0.4421, 0.4583], ["Br", "1a", 0.1939, 0.5466, 0.2527], ["Br", "1a", 0.3153, 0.1001, 0.6021], ["Br", "1a", 0.444, 0.6505, 0.7767], ["Br", "1a", 0.5793, 0.227, 0.1551], ["Br", "1a", 0.7996, 0.8157, 0.4186], ["Br", "1a", 0.9014, 0.4322, 0.7094]], "relaxed_in": "r²SCAN+rVV10", "starting_structure": "a calculated one from the Alexandria database"}, "values": {"refractive_index_at_long_wavelengths": 2.02, "electronic_permittivity": 4.1, "refractive_index_at_589_nm": 2.15, "refractive_index_at_589_nm_by_polarisation": {"at 29° from c": 1.75, "at 34° from a": 2.25, "at 29° from b": 2.41}, "birefringence_at_long_wavelengths": 0.198, "birefringence_at_589_nm": 0.663, "abbe_number": null, "onset_of_direct_absorption_at_1_per_μm_eV": 1.98, "onset_above_band_gap_eV": 0.03, "onset_of_direct_absorption_at_10_per_μm_eV": 2.35, "direct_absorption_at_589_nm_per_μm": 8.4, "efficiency_of_an_ideal_solar_cell_0.5_μm_thick_by_direct_absorption_percent": 22.6}, "ground_state": {"method": "r²SCAN+rVV10", "program": "dft", "energy_above_hull_meV_per_atom": 57, "magnetic_order": "antiferromagnetic"}, "notes_on_the_results": {"notes": ["Every transition is moved up by 1.15 eV, which makes the least direct gap 1.98 eV, as in HSE06. The band gap in HSE06 is 1.95 eV, and without phonons nothing is absorbed between the two.", "The transition across r²SCAN+rVV10's least direct gap is weak: its Kane energy 2|p|²/m is 0.02 eV, as a mean over polarisations. No transition at that point up to 3.0 eV higher has a mean Kane energy of 1 eV.", "Up to 9 eV, the mean ε₂, smoothed by 0.1 eV, has peaks of 2.2 at 2.5 eV, 2.3 at 4.7 eV, 1.4 at 6.1 eV and 4.2 at 7.7 eV.", "Light of 589 nm lies above the direct gap, so the index there is the real part of a complex one, which we haven't tested and which can change fast with the wavelength. The mean index doesn't rise from 656 nm to 486, where it is 2.32 and 2.06, so it has no Abbe number.", "Sunlight (AM1.5G) offers 15.8 mA/cm² above the band gap of 1.95 eV, of which a film 500 nm thick on a mirror, with no reflection at its front, absorbs 14.9. With only the radiative loss of a perfect absorber with that gap, a film's efficiency would be 22.6%. That is as uncertain as the absorption near the edge.", "The shift exceeds the gap that it corrects, so the strength of the absorption near the edge is uncertain. Where that absorption is strong, the index is uncertain too, even at long wavelengths. In a magnet one shift for all transitions is crude, and those within an ion's own shell, which colour many such crystals, are missing.", "The remaining notes are on the crystal's structure and ground state.", "The crystal's relaxation moved far from the starting structure."]}, "run_times": {"this_property": ["HSE06 single point with band energies (18 atoms, 18 k-points, bands at 9 k-points, spin-polarised): 58 s on 32 vCPUs (Intel Xeon).", "r²SCAN+rVV10 single point with independent-particle optics (18 atoms, 72 k-points, 182 bands, k·p interpolation between the k-points, spin-polarised): 92 s on 16 vCPUs (AMD EPYC).", "r²SCAN+rVV10 single point with independent-particle optics (18 atoms, 72 k-points, 1 k-point for the optics, 30 empty bands, spin-polarised): 2.0 min on 16 vCPUs (Intel Xeon).", "Together these used 88 vCPU-minutes."]}}